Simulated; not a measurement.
{"formula": "Sn2WO5", "space_group": "P2_1/c", "property": "Seebeck coefficient against doping and temperature", "of": {"carriers": "holes"}, "method": {"name": "Boltzmann equation at a constant relaxation time, on r²SCAN's bands with spin–orbit coupling and without rVV10", "program": "The DFT code and BoltzTraP2 26.3.1", "known_error": "In our only tests with gaps over 1 eV in r²SCAN, on three oxides and TiCoSb, whose gaps reach 2.2 eV, it fell short of all 14 measured coefficients, typically by a third. Our checks add no k-points between the lines that a note describes, so a value can occasionally be off by several times what they show, above all where many bands cross near an edge, as in a supercell."}, "notes": ["Each mass is that of one parabolic band with as many holes and the same conductivity or Seebeck coefficient.", "The values without an axis are for grains of all orientations side by side. In so low a symmetry the axes are the conductivity's principal ones, which are found anew at each doping and temperature.", "While one sign of carrier conducts, the coefficient depends on how the relaxation time changes with energy, and not on its length. The second set of values has scattering in proportion to the density of states, which in doped crystals missed measurements by more, nearly always falling short, and sometimes had the wrong sign.", "The highest power factor is sought among the dopings of 10¹⁷ to 10²¹ per cm³ that give the coefficient the carriers' own sign, and leave the Fermi level within 0.5 eV of the gap.", "Doping only moves the Fermi level in the static crystal's bands, which is crude at 10²¹ per cm³. Phonon drag and polarons are left out, and whether the crystal can be so doped or so heated isn't calculated.", "The remaining notes are on the crystal's structure and ground state.", "The gap in r²SCAN+rVV10 is typically 20 to 30% too narrow, by our tests."], "structure": {"cell": {"a": 7.943, "b": 13.651, "c": 10.61, "beta": 114.41}, "sites": [["Sn", "4e", 0.059, 0.1501, 0.1083], ["Sn", "4e", 0.1931, 0.0982, 0.7984], ["Sn", "4e", 0.2601, 0.6476, 0.041], ["Sn", "4e", 0.4036, 0.6019, 0.7297], ["W", "4e", 0.2243, 0.168, 0.4626], ["W", "4e", 0.4317, 0.6736, 0.3954], ["O", "4e", 0.0161, 0.2157, 0.4862], ["O", "4e", 0.1479, 0.0587, 0.3755], ["O", "4e", 0.1756, 0.2372, 0.2921], ["O", "4e", 0.2212, 0.7193, 0.4167], ["O", "4e", 0.3082, 0.1134, 0.6507], ["O", "4e", 0.3119, 0.1809, 0.0617], ["O", "4e", 0.3516, 0.5633, 0.3046], ["O", "4e", 0.3741, 0.7419, 0.2206], ["O", "4e", 0.4825, 0.119, 0.9201], ["O", "4e", 0.4856, 0.1773, 0.5161]], "relaxed_in": "r²SCAN+rVV10", "starting_structure": "a calculated one from the Materials Project"}, "values": {"net_doping_per_cm3": [1e+18, 1e+19, 1e+20, 1e+21], "seebeck_coefficient_microvolt_per_K": {"300 K": [682, 484, 288, 105], "600 K": [748, 550, 352, 157], "900 K": [777, 579, 380, 181]}, "seebeck_coefficient_with_scattering_by_density_of_states_microvolt_per_K": {"300 K": [631, 433, 241, 81], "600 K": [731, 533, 337, 156], "900 K": [773, 575, 377, 183]}, "seebeck_coefficient_by_axis_microvolt_per_K": {"best conducting": {"300 K": [683, 485, 290, 104], "600 K": [751, 553, 355, 160], "900 K": [782, 584, 385, 187]}, "second": {"300 K": [667, 469, 270, 79], "600 K": [721, 523, 324, null], "900 K": [null, null, null, null]}, "third": {"300 K": [null, null, null, null], "600 K": [null, null, null, null], "900 K": [null, null, null, 152]}}, "conductivity_over_relaxation_time_1e18_per_ohm_m_s": {"300 K": [0.0089, 0.089, 0.87, 7.2], "600 K": [0.0067, 0.067, 0.66, 5.9], "900 K": [0.0055, 0.055, 0.55, 5.0]}, "conductivity_over_relaxation_time_by_axis_1e18_per_ohm_m_s": {"best conducting": {"300 K": [0.014, 0.14, 1.4, 12], "600 K": [0.011, 0.11, 1.1, 9.5], "900 K": [0.009, 0.09, 0.89, 8.3]}, "second": {"300 K": [0.0086, 0.086, 0.83, 6.0], "600 K": [0.0054, 0.054, 0.52, 4.2], "900 K": [0.0039, 0.039, 0.38, null]}, "third": {"300 K": [null, null, null, null], "600 K": [null, null, null, null], "900 K": [null, null, null, 3.2]}}, "fermi_level_below_the_valence_band_top_eV": {"300 K": [-0.14, -0.08, -0.02, 0.06], "600 K": [-0.35, -0.23, -0.1, 0.03], "900 K": [-0.56, -0.38, -0.2, 0.0]}, "conductivity_mass_in_electron_masses": {"300 K": [3.2, 3.2, 3.2, 3.9], "600 K": [4.2, 4.2, 4.3, 4.8], "900 K": [5.1, 5.1, 5.2, 5.6]}, "seebeck_mass_in_electron_masses": {"300 K": [4.3, 4.3, 4.3, 3.8], "600 K": [3.6, 3.6, 3.6, 3.2], "900 K": [3.0, 3.0, 3.0, 2.7]}, "highest_power_factor_over_relaxation_time_1e10_W_per_m_K2_s": {"300 K": 10, "600 K": 15, "900 K": 16}, "doping_at_that_power_factor_per_cm3": {"300 K": 4e+20, "600 K": 7e+20, "900 K": 9e+20}, "seebeck_coefficient_at_that_power_factor_microvolt_per_K": {"300 K": 172, "600 K": 186, "900 K": 191}, "gap_of_these_bands_eV": 2.2}, "ground_state": {"method": "r²SCAN+rVV10", "program": "dft", "energy_above_hull_meV_per_atom": 29, "magnetic_order": "none"}, "notes_on_the_results": {"notes": ["The bands have a gap of 2.20 eV, against a gap of 2.23 eV without spin–orbit coupling.", "The sums count the calculated bands' states within 1.2 eV of the band edges, with BoltzTraP2's limit on the Fermi function's argument (fd._FD_XMAX) set to 60. For the second set, our script finds the mean squared velocity at each energy in bins of 0.005 meV, on up to eight randomly shifted k-meshes.", "BoltzTraP2 interpolated the bands from 414 k-points that symmetry leaves distinct, and misses further points near the edges by about 1 meV. The crystal's lattice planes lie up to 13.7 Å apart, so each k-point near a band edge was put on a line of 16 across the zone, at right angles to those planes. As a check, the sums were repeated with lines of half as many, and with a Fourier series that is smoother from one line to the next, each time with other random shifts. That changes the given tables of Seebeck coefficients and conductivities by 3% or less, with a coefficient's size taken as at least 86 μV/K and at most 500. Any that it changes by over 5%, or doesn't give, is null, as is an axis's coefficient wherever its conductivity is. So is any mass or power factor that rests on one, or itself changes by over 10%, or whose best doping isn't settled."]}, "run_times": {"this_property": ["r²SCAN single point, 2 runs (64 atoms): 35 s (12 k-points) and 3.0 min (40 k-points) on 4 vCPUs.", "r²SCAN single point with band energies, 2 runs (64 atoms, 12 k-points): 20 s (bands at 11 k-points) and 35 s (bands at 35 k-points) on 16 vCPUs (AMD EPYC).", "r²SCAN single point with band energies (64 atoms, 12 k-points, bands at 20 k-points): 3 s on one H100 GPU.", "r²SCAN single point with band energies (64 atoms, 12 k-points, bands at 10 k-points): 58 s on 4 vCPUs (Intel Xeon 6975P-C).", "r²SCAN+SOC single point with band energies (64 atoms, 12 k-points, bands at 17 k-points): 2.0 min on 16 vCPUs (Intel Xeon 6975P-C).", "r²SCAN+SOC single point with band energies, 3 runs (64 atoms, 12 k-points): from 5 s (bands at 5 k-points) to 9 s (bands at 46 k-points) on one H100 GPU, summing to 24 s.", "r²SCAN+SOC single point with band energies, 5 runs (64 atoms, 12 k-points): from 9.5 min to 32 min (both of those: bands at 67 k-points) on 16 vCPUs (Intel Xeon), summing to 84 min.", "BoltzTraP2, band interpolation and Boltzmann transport, 3 runs (64 atoms, 31 bands): from 13 s (228 irreducible k-points) to 18 s (414 irreducible k-points) on 4 vCPUs (AMD EPYC), summing to 44 s.", "Together these used 24 vCPU-hours and 27 s of an H100."]}}